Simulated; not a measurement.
{"material": "Hf₂Ga₃ on 4H-SiC(000-1)", "family": "contacts to silicon carbide", "design": {"semiconductor": "4H-SiC", "face": "(000-1)", "contact": "Hf2Ga3"}, "name": "Hf₂Ga₃ on 4H-SiC(000-1)", "semiconductor": "4H-SiC", "semiconductor_face": "(000-1)", "contact": "Hf2Ga3", "contact_structure": "relaxed from COD 1522706", "contact_space_group": "Fdd2", "spin": "none, so any magnetic order is left out", "terminating_element": null, "segregated_element": null, "method": "Periodic cells of alternating semiconductor and contact, each with two interfaces and its own orientation of the contact, which takes the strain. The learned potential PET-MAD chose each cell's endings and arrangement. Our DFT code then relaxed all but the semiconductor's middle in r²SCAN (PAW, 480 eV). A barrier joins r²SCAN's Fermi level to the bulk's HSE06 band edges through the electrostatic potential in that middle, with spin–orbit coupling in the valence edge. It is the named face's, and the interface energy is the mean of that face's and the opposite one's. The interface energy is against the bulk semiconductor and the strained contact, whose strain energy is the learned potential's, at the chemical potentials given, which are in the middle of any range that is left free, and against the pure element for any added atoms. That with no reservoir has each cell at the potentials that favour it least, of those that the two crystals allow. A relaxation has settled once its forces are under 0.12 eV/Å and the next step promises under 0.03 eV, or once they are under 0.35 eV/Å and two steps have gained under 0.03 eV.", "check_against_measurements": {"summary": "This method failed its comparison with measurements on such contacts. Against 8 published barriers of cleanly laid or reacted contacts on bare 6H-SiC, it was 0.39 eV off (root mean square), and 0.18 eV too high on average. Seven more, on oxygen-covered 3C-SiC, were 0.71 eV too low. Over all 15, the difference between two contacts was 0.51 eV off, which is worse than the 0.41 eV of predicting none, and had the right sign in only 12 of 23 pairs that differ by 0.2 eV or more. Most compounds, and interface energies, are unchecked. The calculated gaps are 0.11 to 0.14 eV under the measured ones in Hara's thesis (Kyoto University). So these values are this method's, and aren't known to be a real contact's.", "properties": {}}, "notes": ["with one cell, the barrier is that of the arrangement found, and another search could give a different one", "on this polar face the barrier is rough, as the potential's slope in the semiconductor's middle is followed in a straight line to the face", "every interface is clean and at 0 K; the search lets the outer 3 to 4 Å of each crystal mix, which for a reactive metal can take up most or all of the contact, as that may be only 11 Å thick", "the search is short and can miss the lowest arrangement, and the barriers have no image lowering or band bending", "the k-mesh is shifted to leave out the zone's centre, so states at a band's very edge aren't sampled; a negative barrier means that the Fermi level lies in the band, and its size is rough", "VASP supplied the band edges' small steps from the k-mesh to the true extrema, and the spin–orbit shift", "the search could add or remove outer atoms, so the element that meets the contact needn't be the one that usually ends this face"], "electron_barrier_eV": 2.2, "hole_barrier_eV": 0.94, "hse06_band_gap_eV": 3.14, "interface_energy_J_per_m2": 1.58, "interface_energy_with_no_reservoir_J_per_m2": 2.04, "values_are": "means over the cells", "cells_without_a_result": 0, "barrier_standard_error_eV": 0.27, "barrier_standard_error_is": "from the 0.27 eV by which such a contact's cells usually scatter", "chemical_potentials_against_the_elements_eV": {"Si": -0.36, "C": -0.36, "Hf": -0.7, "Ga": -0.47}, "cells": [{"contact_face": "(010)", "contact_strains_percent": [-1.5, -2.2], "area_angstrom2": 24.6, "formula": "C24Ga15Hf11Si26", "electron_barrier_eV": 2.2, "hole_barrier_eV": 0.94, "interface_energy_J_per_m2": 1.58, "rough_electron_barrier_at_the_opposite_face_eV": 1.03, "k_mesh": [6, 6, 1], "largest_force_eV_per_angstrom": 0.071, "relaxation_settled": true, "thickest_mixed_layer_angstrom": 0.0, "contact_atoms": 26, "contact_atoms_over_3.6_angstrom_from_the_semiconductors": 18, "structure_from_the_learned_potential": {"lattice_angstrom": [[4.614, 2.664, 0.0], [-4.614, 2.664, 0.0], [0.551, 0.44, 39.858]], "species": ["Ga", "Hf", "Ga", "Ga", "Hf", "Si", "Si", "Si", "C", "C", "C", "Si", "Si", "Si", "C", "C", "C", "Si", "Si", "Si", "C", "C", "C", "Si", "Si", "Si", "C", "C", "C", "Si", "Si", "Si", "C", "C", "C", "Si", "Si", "Si", "C", "C", "C", "Si", "Si", "Si", "C", "C", "C", "Si", "Si", "Si", "C", "C", "C", "Si", "Si", "Hf", "Ga", "Hf", "Ga", "Ga", "Hf", "Ga", "Hf", "Ga", "Ga", "Hf", "Ga", "Hf", "Ga", "Ga", "Hf", "Ga", "Hf", "Ga", "Ga", "Hf"], "cartesian_positions_angstrom": [[-1.883, 3.243, -14.823], [1.561, 3.485, -13.988], [-0.706, 4.877, -12.863], [-0.75, 2.185, -12.752], [-3.067, 3.522, -12.349], [1.538, 2.749, -10.46], [4.545, 2.638, -10.377], [-1.472, 2.627, -10.332], [-3.072, 3.561, -9.854], [0.015, 3.554, -9.724], [3.063, 3.544, -9.715], [-3.076, 3.56, -7.916], [0.007, 3.556, -7.852], [3.072, 3.551, -7.848], [0.007, 1.773, -7.259], [-1.545, 4.434, -7.256], [-3.075, 1.792, -7.254], [0.005, 1.775, -5.354], [1.538, 4.449, -5.352], [-1.543, 4.437, -5.353], [1.538, 0.89, -4.718], [-1.538, 0.889, -4.728], [0.0, 3.553, -4.728], [1.538, 0.888, -2.832], [-1.538, 0.888, -2.832], [0.0, 3.552, -2.832], [-1.538, 2.664, -2.209], [0.0, 0.0, -2.209], [1.538, 2.664, -2.209], [-1.538, 2.664, -0.315], [0.0, 0.0, -0.315], [1.538, 2.664, -0.315], [1.538, 0.888, 0.315], [-1.538, 0.888, 0.315], [0.0, 3.552, 0.315], [1.538, 0.888, 2.203], [-1.538, 0.888, 2.203], [0.0, 3.552, 2.203], [0.0, 1.776, 2.826], [1.538, 4.44, 2.826], [-1.538, 4.44, 2.826], [0.0, 1.772, 4.725], [1.538, 4.441, 4.723], [-1.539, 4.44, 4.722], [1.54, 0.887, 5.364], [-1.54, 0.886, 5.356], [-0.0, 3.551, 5.344], [-0.003, 3.573, 7.229], [-1.528, 0.875, 7.254], [1.526, 0.88, 7.268], [-1.535, 2.656, 7.854], [1.532, 2.671, 7.856], [-0.003, -0.004, 7.869], [-1.187, 2.518, 9.724], [1.189, 2.758, 9.737], [0.043, 0.023, 10.08], [-2.201, 3.992, 11.318], [2.251, 3.984, 11.983], [-0.048, 5.274, 12.889], [-0.077, 2.684, 12.993], [2.185, 1.309, 14.121], [-1.401, 1.15, 14.717], [0.542, 4.144, 15.444], [0.577, 1.52, 16.401], [-1.715, 2.85, 16.607], [2.833, 2.825, 17.486], [-3.771, 2.392, 18.21], [-0.112, 2.581, 18.95], [2.246, 1.292, 19.823], [2.242, 3.948, 20.04], [4.496, 2.587, 20.946], [0.884, 2.38, 21.703], [-1.762, 2.8, 22.352], [2.916, 2.85, 23.32], [0.61, 4.186, 23.483], [0.565, 1.466, 24.51]]}, "structure_relaxed_in_r2scan": {"lattice_angstrom": [[4.614, 2.664, 0.0], [-4.614, 2.664, 0.0], [0.534, 0.416, 39.847]], "species": ["Ga", "Hf", "Ga", "Ga", "Hf", "Si", "Si", "Si", "C", "C", "C", "Si", "Si", "Si", "C", "C", "C", "Si", "Si", "Si", "C", "C", "C", "Si", "Si", "Si", "C", "C", "C", "Si", "Si", "Si", "C", "C", "C", "Si", "Si", "Si", "C", "C", "C", "Si", "Si", "Si", "C", "C", "C", "Si", "Si", "Si", "C", "C", "C", "Si", "Si", "Hf", "Ga", "Hf", "Ga", "Ga", "Hf", "Ga", "Hf", "Ga", "Ga", "Hf", "Ga", "Hf", "Ga", "Ga", "Hf", "Ga", "Hf", "Ga", "Ga", "Hf"], "cartesian_positions_angstrom": [[-1.866, 3.272, -14.808], [1.564, 3.522, -13.972], [-0.732, 4.895, -12.885], [-0.746, 2.185, -12.775], [-3.07, 3.519, -12.327], [1.534, 2.753, -10.464], [4.53, 2.626, -10.383], [-1.457, 2.62, -10.358], [-3.072, 3.546, -9.864], [0.01, 3.552, -9.717], [3.062, 3.546, -9.714], [-3.075, 3.552, -7.911], [0.007, 3.549, -7.85], [3.07, 3.547, -7.848], [0.008, 1.768, -7.255], [-1.545, 4.431, -7.254], [-3.075, 1.787, -7.25], [0.006, 1.772, -5.353], [1.538, 4.447, -5.351], [-1.543, 4.435, -5.352], [1.538, 0.888, -4.72], [-1.538, 0.887, -4.73], [0.0, 3.551, -4.73], [1.538, 0.888, -2.832], [-1.538, 0.888, -2.832], [0.0, 3.552, -2.832], [-1.538, 2.664, -2.209], [0.0, 0.0, -2.209], [1.538, 2.664, -2.209], [-1.538, 2.664, -0.315], [0.0, 0.0, -0.315], [1.538, 2.664, -0.315], [1.538, 0.888, 0.315], [-1.538, 0.888, 0.315], [0.0, 3.552, 0.315], [1.538, 0.888, 2.203], [-1.538, 0.888, 2.203], [0.0, 3.552, 2.203], [0.0, 1.776, 2.826], [1.538, 4.44, 2.826], [-1.538, 4.44, 2.826], [0.003, 1.776, 4.729], [1.541, 4.444, 4.728], [-1.539, 4.443, 4.726], [1.542, 0.892, 5.363], [-1.537, 0.89, 5.353], [0.001, 3.554, 5.34], [0.001, 3.583, 7.23], [-1.526, 0.89, 7.255], [1.532, 0.894, 7.274], [-1.532, 2.67, 7.853], [1.541, 2.684, 7.853], [0.001, 0.005, 7.88], [-1.165, 2.558, 9.723], [1.201, 2.82, 9.729], [0.066, 0.073, 10.106], [-2.192, 4.029, 11.316], [2.245, 4.015, 12.0], [-0.089, 5.21, 12.895], [-0.084, 2.665, 12.902], [2.151, 1.292, 14.11], [-1.378, 1.14, 14.718], [0.54, 4.101, 15.417], [0.562, 1.499, 16.401], [-1.735, 2.828, 16.583], [2.822, 2.791, 17.484], [-3.772, 2.384, 18.201], [-0.133, 2.575, 18.937], [2.233, 1.28, 19.818], [2.235, 3.936, 20.019], [4.48, 2.578, 20.956], [0.894, 2.388, 21.688], [-1.763, 2.778, 22.333], [2.915, 2.846, 23.33], [0.608, 4.171, 23.481], [0.59, 1.421, 24.493]]}}], "notes_on_the_results": {"notes": ["the search could add or remove atoms at the chemical potentials given, as if from a reservoir, and the interface energy includes what that gained; had the two crystals been their only source, with pure elements left over, the same cells would give 2.04 J/m², or less if those elements reacted in turn"]}, "run_times": ["structure search with the learned potential PET-MAD (76 atoms): 362 s on 16 vCPUs (AMD EPYC).", "r²SCAN relaxation in our DFT code (76 atoms): 127 s on 16 vCPUs (Intel Xeon).", "r²SCAN single point in our DFT code (76 atoms): 420 s on 16 vCPUs (Intel Xeon)."]}